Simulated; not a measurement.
{"formula": "CaCu3Ir4O12", "space_group": "Im-3", "property": "electric field gradients and quadrupole couplings", "method": {"name": "r²SCAN", "program": "dft", "known_error": "These runs use the DFT code's usual PAW data, as the ground state did."}, "notes": ["The gradients are for atoms at rest. Vzz is the tensor's principal value of largest size. A coupling is the size of eQVzz/h, for the isotope's tabulated quadrupole moment Q (Stone, IAEA, INDC(NDS)-0833, 2021).", "Spin–orbit coupling is left out, which can move the gradients at and beside Ir. In our tests it moved some heavy elements' by next to nothing, and Bi's in Bi₂Se₃ by over half.", "The gradients are those of the magnetic state, whose order, uneven filling of the orbitals or slight distortion can give a site a gradient or an asymmetry that the structure's symmetry forbids. Where it makes a site's atoms differ, the largest is given. An NQR line leaves out the hyperfine field of that order, which would split it.", "The gradient at Ir depends on how its open d shell is filled, which spin–orbit coupling, left out here, can change. In our tests on four salts of Fe with nearly degenerate d orbitals, the splittings were mostly 1.6 to 3 times too large.", "The remaining notes are on the crystal's structure and ground state.", "r²SCAN binds monovalent Cu in oxides too weakly against divalent Cu and the metal, by about 0.1 eV for each Cu atom in our test against measurement. So it makes Cu₂O unstable against CuO and Cu, though the real one is stable.", "Without a U, r²SCAN can turn an insulating oxide or halide with moments into a metal.", "The magnetic orders were compared without spin–orbit coupling, which is strong on Ir, and can change which is lowest.", "r²SCAN can give a metal moments that are too large, or that the real one lacks, and can choose the wrong order."], "caution": "Some of these results are doubtful; see the notes after them.", "structure": {"cell": {"a": 7.458}, "sites": [["Ca", "2a", 0, 0, 0], ["Cu", "6b", 0, 0.5, 0.5], ["Ir", "8c", 0.25, 0.25, 0.25], ["O", "24g", 0, 0.1701, 0.3072]], "relaxed_in": "r²SCAN", "starting_structure": "a calculated one from the Materials Project"}, "values": {"sites": {"Ca": {"Vzz_1e21_V_per_m2": 0.0}, "Cu": {"Vzz_1e21_V_per_m2": -5.57, "asymmetry": 0.46, "isotope": "63Cu", "quadrupole_coupling_size_MHz": 29.6, "highest_NQR_line_MHz": 15.3}, "Ir": {"Vzz_1e21_V_per_m2": 8.97, "asymmetry": 0.0, "Vzz_axis": "along ⟨111⟩", "isotope": "191Ir", "quadrupole_coupling_size_MHz": 177, "highest_NQR_line_MHz": 88.5}, "O": {"Vzz_1e21_V_per_m2": -10.7, "asymmetry": 0.67, "isotope": "17O", "quadrupole_coupling_size_MHz": 6.6, "highest_NQR_line_MHz": 1.85}}}, "ground_state": {"method": "r²SCAN", "program": "dft", "energy_above_hull_meV_per_atom": 61, "magnetic_order": "ferrimagnetic", "kind_of_order_is_decided_in_this_method": false}, "notes_on_the_results": {"notes": ["Among the atoms of Ir, Vzz lies along 4 different directions.", "By Löwdin's projections in the DFT code, Ir's d orbitals hold 7.07 electrons, and dxy + dx²−y² − (dxz + dyz)/2 − dz² is +0.16, with z along the axis of Vzz. These counts move charge from anions to cations, so they compare only between sites with like neighbours, and to about 0.03 electron. A positive imbalance makes Vzz more positive, but uneven p orbitals, which aren't counted, often outweigh it.", "The gradient at Ir is less sure than the known error says.", "At Cu and O, a coarser mesh of k-points may change the gradient by up to a quarter, or by 0.04 × 10²¹ V/m² where it is small.", "The remaining notes are on the crystal's structure and ground state.", "The magnetic order is undecided, since the lowest states are too close to rank with confidence.", "Spin–orbit coupling takes the ground state's density of states at the Fermi level from 0.34 to 0.48 per eV per atom."]}, "run_times": {"this_property": ["r²SCAN single point with electric field gradients (20 atoms, 864 k-points, spin-polarised): 3.8 min on 4 vCPUs (Intel Xeon).", "r²SCAN single point with electric field gradients on a coarser k-mesh as a check (20 atoms, 8×8×8 k-mesh, spin-polarised): 2.1 min on 4 vCPUs (Intel Xeon).", "r²SCAN single point (20 atoms, 8×8×8 k-mesh, spin-polarised): 29 s on 16 vCPUs (AMD EPYC).", "Together these used 31 vCPU-minutes."]}}